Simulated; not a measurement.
{"formula": "GeTe", "space_group": "Fm-3m", "property": "relaxed structure and ground state", "method": {"name": "r²SCAN+D4", "program": "dft", "in_general": "The crystal is relaxed with density functional theory in a plane-wave PAW code, using r²SCAN+D4, with spin. That is r²SCAN, a meta-GGA functional, with the D4 correction for dispersion forces. DFT starts from a learned potential's guess (PET-MAD or PET-OMat) where that lies near the starting structure, and from the starting structure too where the guess goes far. A few collinear magnetic orders are tried wherever a moment survives, and the relaxation keeps the starting symmetry unless such an order lowers it. All this is at 0 K, for perfectly ordered crystals, without zero-point energy, spin–orbit coupling or a Hubbard U. D4 adds an attraction between pairs of atoms, whose strength goes by their elements, their numbers of neighbours and their estimated charges, and a term for triples. For many elements the pairs' strength can change abruptly with the number of neighbours, which put steps of up to 40 meV per atom in the energies of their measured crystals as we scaled the cells. Such steps turned up with Be, Na, Mg, K, Ca, Cr, Mn, Fe, Co, Ni, Rb, Sr, Tc, Ru, Pd, In, Sn, Cs, Ba, Eu, Re, Os, Tl and Pb, though seldom with some of them. Smaller ones, of up to about 7 meV per atom, also turned up with some of the other elements, most often Mo and W.", "caveats": ["Spin–orbit coupling, which is left out, may narrow or close this gap. In our tests on 257 tellurides, pooled over methods from PBE and r²SCAN to hybrids and G₀W₀, it took 0.2 eV off the gap in the median, and up to 0.6.", "At room temperature the crystal is rhombohedral, so a measurement may be of that form and not of this one."]}, "values": {"volume_Å3_per_atom": 26.32, "density_g_per_cm3": 6.32, "formation_energy_eV_per_atom": -0.007, "band_gap_eV": 0.13, "least_direct_gap_eV": 0.13, "magnetic_order": "none"}, "structure": {"cell": {"a": 5.949}, "sites": [["Ge", "4a", 0, 0, 0], ["Te", "4b", 0.5, 0.5, 0.5]], "relaxed_in": "r²SCAN+D4", "starting_structure": "a calculated one from the Materials Project", "before_relaxation": {"space_group": "Fm-3m", "cell": {"a": 6.009}, "sites": [["Ge", "4a", 0, 0, 0], ["Te", "4b", 0.5, 0.5, 0.5]]}}, "notes_on_the_results": {"notes": ["Relaxed GeTe: space group Fm-3m, 2 atoms in the primitive cell, 26.32 Å³ per atom, 6.32 g/cm³", "Neighbours: Ge has 6 Te at 2.97 Å [GeTe₆ octahedron]. Te has 6 Ge at 2.97 Å.", "Formation energy: −0.007 eV per atom, from Ge (space group Fd-3m) and trigonal Te (space group P3_121).", "Magnetism: no moments survive from a start with parallel spins.", "Band gap (r²SCAN+D4): 0.13 eV, direct, at L. Spin–orbit coupling, which is left out, may narrow or close this gap. In our tests on 257 tellurides, pooled over methods from PBE and r²SCAN to hybrids and G₀W₀, it took 0.2 eV off the gap in the median, and up to 0.6."]}, "run_times": {"this_calculation": ["r²SCAN+D4 single point, 2 runs (2 atoms): 3 s (9×9×9 k-mesh) and 6 s (6×6×6 k-mesh, spin-polarised) on 4 vCPUs (Intel Xeon).", "r²SCAN+D4 relaxation (2 atoms, 7×7×7 k-mesh, 4 steps): 5 s on 4 vCPUs (Intel Xeon).", "r²SCAN+D4 single point with band energies, 6 runs (2 atoms, 432 k-points): from 2 s (bands at 97 k-points) to 3 s (bands at 3 k-points) on 4 vCPUs, summing to 14 s.", "Together these used 1.9 vCPU-minutes."]}}